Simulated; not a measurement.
{"formula": "HfZr2Ni", "space_group": "Cmcm", "property": "relaxed structure and formation energy", "method": {"name": "r²SCAN", "program": "dft", "known_error": "On alloys and other crystals with few anions or none in our tests, it missed measured formation enthalpies by 0.05 eV per atom and volumes by 1.5% on average. Its competing phases and elements may have used any of our builds. Put on one zero, their energies agreed within 0.13 meV per atom in nine of ten, but about one magnetic run in fifty ended in another state."}, "notes": ["A learned potential took the relaxation's first steps, and DFT finished it. No distortion of lower symmetry was looked for, except any that an order of spins or orbitals brings, so the crystal may be unstable against one.", "The values with spin–orbit coupling rest on a further run, with no atom moved. All the others leave it out.", "The hull is built from a list of measured and predicted phases of these elements, in the same method. Most of those were relaxed by a learned potential and then loosely by DFT, which in a few left the potential's cell as it was.", "In our tests the cohesive energies of 22 transition metals missed by 0.4 eV per atom on average, and a compound carries its elements' errors in proportion.", "The states at the Fermi level are averaged over about 0.1 eV.", "The formation energy is relative to hcp Hf, ω-Zr (lower in r²SCAN than its usual form) and ferromagnetic fcc Ni.", "Our list of phases has no other structure of this formula, so none was compared."], "values": {"formation_energy_eV_per_atom": -0.23, "energy_above_hull_meV_per_atom": 21, "cohesive_energy_eV_per_atom": 5.83, "band_gap_eV": 0.0, "states_at_fermi_level_per_eV_per_atom": 1.09, "unenhanced_sommerfeld_coefficient_mJ_per_K2_per_mol_of_atoms": 2.58, "density_g_per_cm3": 8.88, "volume_Å3_per_atom": 19.63, "magnetic_order": "none", "formation_energy_with_spin_orbit_eV_per_atom": -0.233, "band_gap_with_spin_orbit_eV": 0.0, "states_at_fermi_level_with_spin_orbit_per_eV_per_atom": 1.08, "dimensions_of_bonding": 3, "is_polar": false, "nearest_neighbours_Å": {"Hf–Ni": 2.6, "Zr–Ni": 2.63}, "neighbours": {"Hf": "3 Ni (2 at 2.60 and 1 at 3.27 Å, the nearest two 76° apart), 2 Hf at 3.21 Å and 10 Zr (4 at 3.25, 4 at 3.32 and 2 at 3.56 Å)", "Zr": "3 Ni (2 at 2.63 and 1 at 3.15 Å, the nearest two 75° apart), 5 Zr (1 at 2.97, 2 at 3.13 and 2 at 3.21 Å) and 5 Hf (2 at 3.25, 2 at 3.32 and 1 at 3.56 Å)", "Ni": "3 Hf (2 at 2.60 and 1 at 3.27 Å), 6 Zr (4 at 2.63 and 2 at 3.15 Å) and 2 Ni at 3.21 Å"}, "lowest_mixture_of_other_formulas": [{"formula": "HfZr2", "space_group": "P6/mmm", "share_of_atoms": 0.375, "formation_energy_eV_per_atom": -0.03, "structure_is_from": "OQMD"}, {"formula": "Zr2Ni", "space_group": "I4/mcm", "share_of_atoms": 0.375, "formation_energy_eV_per_atom": -0.305, "structure_is_from": "the Materials Project"}, {"formula": "HfNi", "space_group": "Cmcm", "share_of_atoms": 0.25, "formation_energy_eV_per_atom": -0.5, "structure_is_from": "the Materials Project"}], "energy_above_that_mixture_meV_per_atom": 21}, "structure": {"cell": {"a": 3.213, "b": 10.647, "c": 9.18}, "sites": [["Hf", "4c", 0, 0.0806, 0.25], ["Zr", "8f", 0, 0.3679, 0.0523], ["Ni", "4c", 0, 0.773, 0.25]], "relaxed_in": "r²SCAN", "before_relaxation": {"source": "a calculated one from the Alexandria database", "space_group": "Cmcm", "cell": {"a": 3.225, "b": 10.661, "c": 9.223}, "sites": [["Hf", "4c", 0, 0.0789, 0.25], ["Zr", "8f", 0, 0.3677, 0.0503], ["Ni", "4c", 0, 0.7724, 0.25]]}}, "notes_on_the_results": {"notes": ["The relaxed crystal is itself among the listed phases, one from Alexandria.", "No lower state came from starting with parallel or opposed spins."]}, "run_times": {"relaxation_and_ground_state": ["The learned potential PET-OMat, first guess at the structure, which DFT may not use (8 atoms): 6 s on 4 vCPUs (AMD EPYC).", "r²SCAN single point, 12 runs (8 atoms): from 13 s (192 k-points, light settings) to 40 s (192 k-points, spin-polarised, light settings) on 4 vCPUs (AMD EPYC), summing to 5.3 min.", "r²SCAN relaxation (8 atoms, 288 k-points, 6 steps): 12 s on 16 vCPUs (AMD EPYC).", "r²SCAN single point with band energies (8 atoms, 288 k-points, bands at 238 k-points): 11 s on 16 vCPUs (AMD EPYC).", "r²SCAN single point with density of states (8 atoms, 108 k-points, 864-point k-mesh for the density of states): 23 s on 4 vCPUs (AMD EPYC).", "r²SCAN+SOC single point with density of states (8 atoms, 108 k-points, 864-point k-mesh for the density of states): 26 s on 16 vCPUs (AMD EPYC).", "Together these used 36 vCPU-minutes."]}}